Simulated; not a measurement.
{"formula": "C18H13N5", "space_group": "P-1", "property": "Bader charges", "method": {"name": "r²SCAN+rVV10, with Bader's analysis of the density", "program": "our DFT code", "known_error": "In our tests on over 100 crystals, our DFT code's and VASP's mean charges of an element differed by 0.01 e in the median, and by about 0.3 e at most, in perchlorates, where our DFT code's match a calculation with all the electrons."}, "notes": ["Sites are numbered by element in the order of the structure's list, and are given only where an element's atoms differ by 0.05 e or more.", "A Bader charge is not an oxidation state: in a salt it's usually smaller, and in an alloy it also counts how the atoms share the space.", "Our own script averages the atoms' charges, and gives any maximum of the density on a bond between two like atoms of a non-metal or metalloid to those atoms."], "caution": "The crystal's structure or ground state is in some doubt; see the notes after the results.", "values": {"mean_charges_e": {"C": 0.3, "H": 0.07, "N": -1.24}, "charges_of_unlike_sites_e": {"C1": 0.14, "C2": 0.07, "C3": 0.13, "C4": 0.96, "C5": 0.14, "C6": 0.06, "C7": 0.96, "C8": 0.13, "C9": 0.95, "C10": 0.95, "C11": 0.34, "C12": -0.05, "C13": 0.33, "C14": -0.05, "C15": 0.42, "C16": -0.05, "C17": -0.06, "C18": -0.07, "H1": 0.17, "H2": 0.15, "H3": 0.06, "H4": 0.03, "H5": 0.07, "H6": 0.07, "H7": 0.05, "H8": 0.04, "H9": 0.06, "H10": 0.03, "H11": 0.06, "H12": 0.03, "H13": 0.08}, "mean_basin_volumes_Å3": {"C": 9.8, "H": 6.3, "N": 19.7}}, "structure": {"cell": {"a": 7.183, "b": 7.982, "c": 13.147, "alpha": 74.28, "beta": 88.42, "gamma": 80.87}, "sites": [["C", "2i", -0.0046, 0.1262, 0.2487], ["C", "2i", 0.0004, 0.4369, 0.2324], ["C", "2i", 0.0389, 0.2921, 0.191], ["C", "2i", 0.0371, 0.9786, 0.2068], ["C", "2i", 0.0806, 0.5833, 0.6683], ["C", "2i", 0.0872, 0.8928, 0.6525], ["C", "2i", 0.121, 0.4366, 0.6254], ["C", "2i", 0.1248, 0.7484, 0.6109], ["C", "2i", 0.1226, 0.3112, 0.0901], ["C", "2i", 0.2096, 0.7679, 0.5103], ["C", "2i", 0.3211, 0.7873, 0.9619], ["C", "2i", 0.3913, 0.4007, 0.3573], ["C", "2i", 0.402, 0.059, 0.8417], ["C", "2i", 0.4011, 0.2188, 0.3809], ["C", "2i", 0.4581, 0.7848, 0.7891], ["C", "2i", 0.4525, 0.4898, 0.259], ["C", "2i", 0.474, 0.5998, 0.8136], ["C", "2i", 0.4737, 0.1266, 0.3094], ["H", "2i", 0.0333, 0.5641, 0.1884], ["H", "2i", 0.1222, 1.0196, 0.6093], ["H", "2i", 0.2241, 0.8788, 0.9938], ["H", "2i", 0.25, 0.677, 0.9605], ["H", "2i", 0.3171, 0.1143, 0.8982], ["H", "2i", 0.3358, 0.472, 0.4135], ["H", "2i", 0.3525, 0.147, 0.4566], ["H", "2i", 0.3578, 0.1399, 0.7626], ["H", "2i", 0.4276, 0.526, 0.889], ["H", "2i", 0.444, 0.7363, 1.0152], ["H", "2i", 0.4402, 0.6322, 0.2383], ["H", "2i", 0.4492, 0.9329, 0.1463], ["H", "2i", 0.477, 0.9855, 0.3306], ["N", "2i", 0.0735, 0.8584, 0.1726], ["N", "2i", 0.1547, 0.3173, 0.5903], ["N", "2i", 0.1881, 0.3257, 0.0074], ["N", "2i", 0.2756, 0.7842, 0.4277], ["N", "2i", 0.3724, 0.8784, 0.8563]], "relaxed_in": "r²SCAN+rVV10", "starting_structure": "a measured one from the Crystallography Open Database"}, "ground_state": {"method": "r²SCAN+rVV10", "program": "our DFT code", "energy_above_hull_meV_per_atom": 294, "magnetic_order": "none"}, "notes_on_the_results": {"notes": ["The remaining notes are on the crystal's structure and ground state.", "In our tests on crystals of molecules, so narrow a gap in r²SCAN+rVV10 was typically 25 to 40% narrower than HSE06's, which may itself be too narrow."]}, "run_times": {"this_property": ["Our DFT code, r²SCAN+rVV10 single point with Bader charges (72 atoms, 72 k-points): 1.8 min on 16 vCPUs (Intel Xeon)."]}}